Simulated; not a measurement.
{"formula": "AgGaTe2", "space_group": "I-42d", "property": "relaxed structure and ground state", "method": {"name": "r²SCAN+D4", "program": "dft", "in_general": "The crystal is relaxed with density functional theory in a plane-wave PAW code, using r²SCAN+D4, with spin. That is r²SCAN, a meta-GGA functional, with the D4 correction for dispersion forces. DFT starts from a learned potential's guess (PET-MAD or PET-OMat) where that lies near the starting structure, and from the starting structure too where the guess goes far. A few collinear magnetic orders are tried wherever a moment survives, and the relaxation keeps the starting symmetry unless such an order lowers it. All this is at 0 K, for perfectly ordered crystals, without zero-point energy, spin–orbit coupling or a Hubbard U. D4 adds an attraction between pairs of atoms, whose strength goes by their elements, their numbers of neighbours and their estimated charges, and a term for triples. For many elements the pairs' strength can change abruptly with the number of neighbours, which put steps of up to 40 meV per atom in the energies of their measured crystals as we scaled the cells. Such steps turned up with Be, Na, Mg, K, Ca, Cr, Mn, Fe, Co, Ni, Rb, Sr, Tc, Ru, Pd, In, Sn, Cs, Ba, Eu, Re, Os, Tl and Pb, though seldom with some of them. Smaller ones, of up to about 7 meV per atom, also turned up with some of the other elements, most often Mo and W.", "caveats": ["Spin–orbit coupling, which is left out, may narrow this gap. In our tests on 257 tellurides, pooled over methods from PBE and r²SCAN to hybrids and G₀W₀, it took 0.2 eV off the gap in the median, and up to 0.6."]}, "structure": {"cell": {"a": 6.337, "c": 12.06}, "sites": [["Ag", "4a", 0, 0, 0], ["Ga", "4b", 0, 0, 0.5], ["Te", "8d", 0.2689, 0.25, 0.125]], "relaxed_in": "r²SCAN+D4", "starting_structure": "a measured one from the Crystallography Open Database", "before_relaxation": {"space_group": "I-42d", "cell": {"a": 6.288, "c": 11.94}, "sites": [["Ag", "4a", 0, 0, 0], ["Ga", "4b", 0, 0, 0.5], ["Te", "8d", 0.26, 0.25, 0.125]]}}, "values": {"volume_Å3_per_atom": 30.27, "density_g_per_cm3": 5.94, "formation_energy_eV_per_atom": -0.318, "band_gap_eV": 0.79, "least_direct_gap_eV": 0.79, "magnetic_order": "none"}, "measured": ["Measured at an unlisted temperature: a = 6.288 Å and c = 11.940 Å (Hahn et al., Zeitschrift für anorganische und allgemeine Chemie, 1953; COD 1509354). The relaxed volume is 2.6% larger. In the measured cell, the relaxed fractional coordinates put every atom within 0.06 Å of its measured place."], "notes_on_the_results": {"notes": ["Relaxed AgGaTe₂: space group I-42d, 8 atoms in the primitive cell, 30.27 Å³ per atom, 5.94 g/cm³", "Neighbours: Ag has 4 Te at 2.77 Å [AgTe₄ tetrahedron, angles 107 to 114°]. Ga has 4 Te at 2.63 Å [GaTe₄ tetrahedron]. Te has 2 Ga at 2.63 Å and 2 Ag at 2.77 Å.", "Formation energy: −0.318 eV per atom, from fcc Ag (space group Fm-3m), α-Ga (space group Cmce) and trigonal Te (space group P3_121).", "Magnetism: no moments survive from a start with parallel spins.", "Band gap (r²SCAN+D4): 0.79 eV, direct, at Γ. Spin–orbit coupling, which is left out, may narrow this gap. In our tests on 257 tellurides, pooled over methods from PBE and r²SCAN to hybrids and G₀W₀, it took 0.2 eV off the gap in the median, and up to 0.6."]}, "run_times": {"this_calculation": ["r²SCAN+D4 single point, 3 runs (8 atoms): from 11 s (147 k-points) to 18 s (36 k-points, spin-polarised) on 4 vCPUs (AMD EPYC), summing to 43 s.", "r²SCAN+D4 relaxation (8 atoms, 75 k-points, 4 steps): 26 s on 4 vCPUs (AMD EPYC).", "r²SCAN+D4 single point with band energies, 2 runs (8 atoms, 5×5×5 k-mesh): 9 s (bands at 3 k-points) and 29 s (bands at 61 k-points) on 4 vCPUs (AMD EPYC).", "Together these used 7.1 vCPU-minutes."]}}